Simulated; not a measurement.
{"material": "amorphous SiO₂/largely crystalline HfO₂ with an oxide layer of 50% Gd and 50% Ta", "family": "dipole layers between amorphous silica and largely crystalline hafnia", "design": {"dopant": "Gd", "codopant": "Ta", "share": 50}, "added_cations_1e14_per_cm2": {"Gd": 3.63, "Ta": 3.63}, "method": "Learned potentials made this structure. NEP89 quenched the two films, and PET-MAD relaxed them, and then, with every mass set to 25 u, melted the middle of the stack at 5000 K, held it at 3200 K for 4.5 ps, cooled it to 1400 K in 9 ps and then to 100 K, and relaxed it. r²SCAN in VASP at 420 eV (PAW, Γ point, dipole correction) then relaxed it for up to 12 steps, towards 0.12 eV/Å. Atoms tagged 0 stayed where the potentials put them, and those tagged 2 moved as one body. A threshold shift is the vacuum step of a blank, which is the same stack with a layer of HfO₂, less this stack's. The learned potential is poor for open 4f shells, so it melted Y in place of Gd, and only the DFT relaxation tells the two apart. There Gd is trivalent, with its 4f electrons held in the core, so their levels are left out of the gap. Our DFT code has no PAW file of Eu, Gd or Yb with 4f in the core, so VASP calculated these cells. The undoped ones are our DFT code's.", "check_against_measurements": "This method missed its check: for six elements, differences between mean shifts were 0.32 V off, where 0.25 was allowed and predicting no change gives 0.44. That supports a large change's direction, and not its size. The other quantities are unchecked. Measured with Gd alone, in other stacks: about −0.35 V from a cap of unknown dose, though +0.11 V without the gate's silicon overlayer (Caraveo-Frescas et al., Applied Physics Letters, 2012).", "limits": "There is no silicon channel, gate metal or fixed charge, and the layer was put at the interface by hand. The potentials have no explicit long-range electrostatics. PET-MAD's energies favour large dipoles more than r²SCAN's do, so it probably exaggerates differences between layers. The slab's free faces can set its gap. The melt's height is fixed by an assumed volume for each oxide, which the added thickness mostly repeats.", "note": "This is one small glass. Its step scatters from glass to glass by 0.6 to 1.2 V, depending on the layer, so only the mean of many is a prediction. A state's shares are of its weight inside VASP's PAW spheres, and another division would give other shares.", "zero_of_the_shifts": "The blank only adds HfO₂ to HfO₂, which should shift nothing, yet its vacuum step lies 0.26 ± 0.05 V from that of the stack with no layer, for an unknown cause. So the zero of these shifts is unsure by about that much, and those from the blank were mostly more negative than the measured ones. This layer's mean shift is negative from the blank and positive from the stack with no layer, so the calculation doesn't show which way it moves a threshold.", "threshold_shift_of_all_cells_V": {"mean": -0.164, "standard_error": 0.07, "cells": 128, "mean_from_the_stack_with_no_layer": 0.1}, "r2SCAN": {"vacuum_step_hafnia_less_silica_eV": -1.931, "slab_gap_eV": 3.529, "highest_filled_state_shares": {"O": 0.99, "Si": 0.01, "Hf": 0.0, "Gd": 0.0, "Ta": 0.0}, "lowest_empty_state_shares": {"O": 0.14, "Si": 0.0, "Hf": 0.12, "Gd": 0.04, "Ta": 0.69}, "threshold_shift_V": 0.411, "largest_force_left_eV_per_angstrom": 0.348, "dopants": {"Gd": {"effective_coordination_number": 5.81, "oxygen_bond_angstrom": 2.291, "share_of_its_oxygens_on_Si": 0.3, "share_of_its_oxygens_on_Hf": 0.48}, "Ta": {"effective_coordination_number": 4.49, "oxygen_bond_angstrom": 1.914, "share_of_its_oxygens_on_Si": 0.16, "share_of_its_oxygens_on_Hf": 0.53}}, "Si_O_Si_bridges": 44, "oxygens_on_one_Si": 8, "O_O_bonds": 0}, "structure_from_the_learned_potentials": {"cell_angstrom": [10.5, 10.5, 30.0], "elements": "O Si O Si O O O Si O O Si Si O O Si Si O Si O Si O O O O O O Si O O Si Si O Si O O O O O O O O O Si O Si Si Si Si O O O O O O O O Si Si O O O O Si Si O O Si O O O O Si O O Hf O Hf O O O O O O O Hf Hf O Hf O O O O O O O O O O O Hf O Hf O O O Hf Hf O Hf O Hf O O O O Hf O O O O O Hf Hf Hf O Hf O Hf O O O O O Hf Hf O Hf Hf Hf O Hf O Hf O Gd O O O O O Ta O O Gd O O Gd Gd O Ta O O O Ta Ta O O O", "tags": "100110101110011100010110001110011100100000011001011110001000101100111110121121111111111222122111222222212111222122212121222111112221211222211122111111111111111111111111", "positions_angstrom": [[5.716, 1.18, 12.382], [8.084, 5.656, 6.804], [2.458, 1.23, 8.0], [1.315, 0.852, 12.492], [3.886, 5.992, 10.116], [4.621, 7.228, 5.709], [2.338, 2.974, 10.066], [8.967, 0.831, 7.388], [3.729, 6.865, 12.69], [5.905, 7.501, 10.225], [2.721, 3.341, 11.575], [7.81, 8.662, 7.005], [7.625, 8.585, 8.638], [8.403, 6.916, 10.809], [2.968, 6.252, 11.445], [6.398, 8.968, 9.628], [8.011, 5.58, 8.432], [2.859, 3.557, 5.971], [8.404, 7.239, 6.477], [7.082, 7.637, 11.415], [5.014, 1.647, 7.447], [6.395, 5.757, 15.516], [7.919, 0.083, 13.241], [6.356, 9.006, 6.373], [0.539, 3.223, 8.168], [4.599, 8.04, 8.172], [5.702, 2.53, 11.465], [9.102, 4.468, 10.609], [6.777, 7.2, 12.894], [5.016, 5.669, 6.123], [3.93, 6.607, 8.598], [7.051, 9.29, 11.109], [1.23, 7.388, 9.423], [2.289, 4.841, 11.949], [9.648, 1.973, 6.44], [4.716, 5.544, 7.701], [1.305, 0.432, 10.898], [10.43, 6.488, 9.156], [6.643, 5.344, 6.039], [5.637, 10.237, 8.962], [2.336, 6.854, 8.356], [2.965, 3.714, 7.582], [6.07, 1.26, 8.594], [6.781, 3.685, 11.819], [6.489, 0.674, 13.735], [10.417, 3.417, 6.65], [4.815, 8.59, 6.643], [4.925, 9.54, 15.876], [9.85, 0.458, 8.683], [9.491, 9.976, 11.032], [5.712, 9.845, 14.474], [1.989, 2.314, 12.566], [1.749, 7.201, 10.945], [3.967, 4.629, 5.376], [7.546, 1.38, 7.946], [0.984, 8.976, 9.248], [9.0, 0.573, 12.144], [3.644, 0.997, 6.858], [3.87, 9.921, 6.428], [9.304, 4.615, 6.419], [4.302, 3.251, 11.753], [1.226, 3.705, 5.667], [8.999, 5.858, 9.735], [8.425, 3.569, 11.81], [8.76, 9.914, 6.6], [3.258, 1.998, 5.611], [0.158, 10.218, 9.915], [2.018, 10.422, 13.664], [5.872, 2.167, 9.898], [8.83, 3.918, 13.326], [8.627, 1.978, 11.404], [2.073, 2.758, 8.535], [4.839, 3.328, 17.174], [3.297, 9.16, 22.802], [3.594, 1.904, 16.976], [8.561, 7.85, 20.907], [1.545, 8.046, 23.088], [10.49, 5.045, 18.806], [1.766, 0.012, 20.323], [0.7, 5.062, 15.257], [10.212, 7.737, 18.903], [8.498, 5.353, 20.484], [6.565, 5.267, 18.551], [5.076, 5.26, 20.658], [3.471, 1.071, 20.589], [3.454, 6.646, 20.486], [4.992, 2.599, 20.982], [10.296, 0.132, 24.191], [8.544, 4.23, 24.617], [5.043, 4.23, 24.624], [3.451, 8.194, 19.038], [8.547, 1.424, 24.566], [1.548, 9.484, 24.614], [1.521, 7.81, 20.823], [6.879, 7.71, 18.838], [10.337, 2.28, 18.792], [10.295, 9.16, 22.801], [8.544, 9.482, 24.616], [5.045, 6.673, 24.567], [3.297, 5.38, 24.193], [10.292, 1.383, 22.606], [3.297, 0.129, 24.193], [1.542, 6.674, 24.56], [8.339, 10.49, 20.33], [1.541, 1.426, 24.563], [10.236, 1.109, 20.498], [10.298, 6.384, 20.466], [1.711, 7.465, 17.382], [6.796, 0.13, 24.193], [3.298, 3.91, 22.802], [8.544, 2.794, 23.091], [8.719, 2.612, 16.761], [6.791, 3.911, 22.803], [3.297, 1.383, 22.611], [5.046, 9.481, 24.62], [1.474, 3.773, 19.319], [6.79, 6.634, 22.611], [2.916, 2.588, 15.193], [6.793, 9.162, 22.801], [1.372, 2.516, 20.933], [10.295, 6.632, 22.606], [8.544, 8.045, 23.09], [6.794, 5.379, 24.195], [1.514, 8.973, 18.963], [5.1, 7.742, 21.055], [8.52, 8.934, 18.976], [3.662, 5.57, 18.599], [3.602, 7.115, 17.307], [1.548, 4.232, 24.616], [3.296, 6.633, 22.609], [5.049, 1.424, 24.569], [3.28, 2.412, 19.039], [8.547, 6.671, 24.56], [5.084, 3.85, 19.144], [6.747, 6.498, 20.506], [10.296, 3.908, 22.801], [5.045, 8.043, 23.092], [1.547, 2.794, 23.089], [10.296, 5.38, 24.19], [8.667, 2.455, 20.933], [6.754, 1.266, 20.528], [5.126, 0.131, 20.205], [5.044, 2.793, 23.093], [6.794, 1.385, 22.609], [10.336, 6.643, 16.628], [8.078, 10.448, 17.552], [6.639, 1.919, 14.722], [5.479, 8.059, 16.502], [4.805, 0.338, 16.778], [8.466, 7.848, 16.878], [1.565, 9.754, 15.408], [1.988, 3.699, 17.314], [6.71, 2.61, 19.066], [7.68, 3.747, 15.098], [8.526, 5.273, 16.877], [0.051, 0.483, 15.817], [5.133, 7.088, 14.158], [8.536, 3.887, 18.799], [1.745, 5.274, 20.595], [2.32, 4.343, 15.613], [2.107, 10.306, 17.253], [3.456, 8.846, 15.495], [0.529, 8.312, 15.239], [7.114, 6.557, 17.088], [9.538, 1.025, 17.265], [10.307, 0.918, 13.034], [3.526, 5.805, 15.656], [10.295, 10.257, 18.764]]}, "structure_after_r2SCAN": {"cell_angstrom": [10.5, 10.5, 30.0], "elements": "O Si O Si O O O Si O O Si Si O O Si Si O Si O Si O O O O O O Si O O Si Si O Si O O O O O O O O O Si O Si Si Si Si O O O O O O O O Si Si O O O O Si Si O O Si O O O O Si O O Hf O Hf O O O O O O O Hf Hf O Hf O O O O O O O O O O O Hf O Hf O O O Hf Hf O Hf O Hf O O O O Hf O O O O O Hf Hf Hf O Hf O Hf O O O O O Hf Hf O Hf Hf Hf O Hf O Hf O Gd O O O O O Ta O O Gd O O Gd Gd O Ta O O O Ta Ta O O O", "tags": "100110101110011100010110001110011100100000011001011110001000101100111110121121111111111222122111222222212111222122212121222111112221211222211122111111111111111111111111", "positions_angstrom": [[5.889, 1.278, 12.342], [8.084, 5.656, 6.804], [2.458, 1.23, 8.0], [1.509, 0.945, 12.346], [3.933, 6.019, 10.125], [4.621, 7.228, 5.709], [2.351, 3.204, 10.038], [8.967, 0.831, 7.388], [3.872, 7.186, 12.572], [5.954, 7.598, 10.333], [2.815, 3.476, 11.546], [7.81, 8.662, 7.005], [7.625, 8.585, 8.638], [8.485, 6.961, 10.757], [3.078, 6.396, 11.464], [6.441, 9.02, 9.649], [8.011, 5.58, 8.432], [2.859, 3.557, 5.971], [8.404, 7.239, 6.477], [7.248, 7.754, 11.399], [5.014, 1.647, 7.447], [6.599, 6.261, 15.416], [8.108, 0.3, 13.312], [6.356, 9.006, 6.373], [0.539, 3.223, 8.168], [4.599, 8.04, 8.172], [5.798, 2.599, 11.405], [9.196, 4.502, 10.581], [7.087, 7.378, 12.912], [5.016, 5.669, 6.123], [3.93, 6.607, 8.598], [7.199, 9.402, 11.067], [1.226, 7.384, 9.416], [2.575, 4.966, 12.198], [9.648, 1.973, 6.44], [4.716, 5.544, 7.701], [1.391, 0.563, 10.746], [10.43, 6.488, 9.156], [6.643, 5.344, 6.039], [5.637, 10.237, 8.962], [2.336, 6.854, 8.356], [2.965, 3.714, 7.582], [6.07, 1.26, 8.594], [6.893, 3.735, 11.72], [6.657, 0.898, 13.722], [10.417, 3.417, 6.65], [4.815, 8.59, 6.643], [5.158, 9.862, 15.867], [9.85, 0.458, 8.683], [9.619, 10.012, 11.068], [5.921, 10.072, 14.434], [1.966, 2.486, 12.473], [1.755, 7.165, 10.938], [3.967, 4.629, 5.376], [7.546, 1.38, 7.946], [0.984, 8.976, 9.248], [9.194, 0.642, 12.171], [3.644, 0.997, 6.858], [3.87, 9.921, 6.428], [9.304, 4.615, 6.419], [4.379, 3.266, 11.675], [1.226, 3.705, 5.667], [9.018, 5.866, 9.706], [8.536, 3.63, 11.793], [8.76, 9.914, 6.6], [3.258, 1.998, 5.611], [0.208, 10.256, 9.879], [2.453, 10.607, 13.384], [5.917, 2.201, 9.859], [8.868, 4.039, 13.305], [8.857, 2.052, 11.436], [2.073, 2.758, 8.535], [5.685, 3.922, 16.825], [3.844, 9.675, 22.485], [4.36, 2.626, 16.479], [9.074, 8.371, 20.652], [2.092, 8.561, 22.77], [11.077, 5.512, 18.434], [2.346, 0.488, 19.982], [0.942, 5.327, 14.942], [10.687, 8.212, 18.648], [9.053, 5.889, 20.182], [7.002, 5.812, 18.398], [5.56, 5.749, 20.394], [3.971, 1.622, 20.232], [3.948, 7.064, 20.247], [5.508, 3.117, 20.691], [10.843, 0.648, 23.873], [9.092, 4.745, 24.299], [5.59, 4.745, 24.307], [3.907, 8.447, 18.735], [9.094, 1.939, 24.248], [2.095, 9.999, 24.297], [2.033, 8.285, 20.587], [7.421, 8.244, 18.612], [10.911, 2.763, 18.444], [10.842, 9.675, 22.484], [9.091, 9.997, 24.299], [5.592, 7.188, 24.25], [3.844, 5.895, 23.875], [10.84, 1.898, 22.289], [3.844, 0.644, 23.876], [2.089, 7.189, 24.242], [8.854, 11.013, 20.074], [2.088, 1.941, 24.246], [10.827, 1.648, 20.179], [10.842, 6.85, 20.178], [2.109, 7.666, 17.189], [7.343, 0.646, 23.876], [3.845, 4.425, 22.484], [9.091, 3.31, 22.773], [9.114, 3.005, 16.52], [7.338, 4.426, 22.486], [3.844, 1.898, 22.293], [5.593, 9.996, 24.303], [2.159, 4.362, 18.878], [7.337, 7.149, 22.294], [3.646, 3.083, 14.675], [7.34, 9.677, 22.483], [2.006, 3.05, 20.534], [10.842, 7.147, 22.289], [9.091, 8.561, 22.773], [7.341, 5.894, 23.877], [1.992, 9.374, 18.688], [5.61, 8.221, 20.751], [9.05, 9.445, 18.767], [3.922, 5.722, 18.405], [3.944, 7.302, 17.065], [2.095, 4.747, 24.299], [3.844, 7.148, 22.292], [5.596, 1.939, 24.252], [3.932, 2.914, 18.595], [9.094, 7.186, 24.243], [5.629, 4.318, 18.921], [7.252, 7.02, 20.225], [10.844, 4.423, 22.484], [5.592, 8.558, 22.774], [2.094, 3.309, 22.772], [10.843, 5.895, 23.872], [9.242, 2.972, 20.626], [7.274, 1.726, 20.248], [5.629, 0.664, 19.913], [5.592, 3.308, 22.776], [7.341, 1.9, 22.292], [10.713, 6.953, 16.336], [8.629, 10.859, 17.278], [6.641, 2.155, 14.718], [5.757, 8.448, 16.513], [4.998, 0.709, 16.678], [8.882, 8.26, 16.541], [1.922, 10.051, 15.178], [2.598, 4.041, 16.753], [7.239, 3.084, 18.819], [7.698, 4.076, 15.109], [8.834, 5.667, 16.648], [0.641, 1.018, 15.571], [5.328, 7.597, 14.012], [9.089, 4.343, 18.554], [2.196, 5.758, 20.334], [2.649, 4.708, 14.959], [2.4, 10.385, 17.032], [3.765, 9.089, 15.359], [0.822, 8.667, 14.994], [7.5, 7.063, 16.88], [10.066, 1.496, 17.011], [10.558, 0.838, 13.019], [3.787, 6.159, 15.315], [10.795, 10.744, 18.582]]}, "run_times": ["melt and quench of 2 cells with the learned potential PET-MAD, 64 runs (168 atoms): 2,312 to 5,656 s each on 4 vCPUs (AMD EPYC, Intel Xeon).", "r²SCAN relaxation in VASP, 128 runs (168 atoms): 1,260 to 5,704 s each on 16 vCPUs (AMD EPYC, Intel Xeon).", "HSE06 single point in VASP, 4 runs (168 atoms): 2,047 to 4,325 s each on 16 vCPUs (AMD EPYC)."]}